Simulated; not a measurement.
{"formula": "Er2Sn2O7", "space_group": "Fd-3m", "property": "lattice thermal conductivity", "of": {"temperature_K": 300}, "method": {"name": "the phonons' Boltzmann equation with three-phonon, four-phonon and isotope scattering, and wave-like tunnelling between branches, on forces from r²SCAN", "program": "Our DFT code, phono3py 4.13 and FourPhonon 1.3, with our own scripts for the force constants", "known_error": "In our test of r²SCAN near 300 K on 7 crystals with such strongly damped phonons, it was typically a factor of 1.4 from the measured value, and mostly too low."}, "notes": ["The crystal is taken as perfectly ordered, and any mixing of its elements on one kind of site, as in a solid solution, would usually lower the conductivity, and greatly if their masses differ widely.", "The conductivity is a mean over directions, for the perfect lattice as it is at 0 K, whether or not that survives to this temperature.", "The force constants were fitted to the forces in 32 randomly displaced supercells, with Born charges found by perturbation theory in our DFT code with r²SCAN.", "The strongest bonds set the cubic forces' share, which says little of a loosely held atom.", "The carriers' medians are weighted by the heat that each mode carries, and that of the free path needn't be the product of the other two. These medians follow whichever modes still carry the heat, so more scattering can raise them.", "Branches are counted from the lowest at each wavevector.", "The phonons' mesh has 343 wavevectors, and a listed mode's share of the heat is that of all its equivalent wavevectors together. The modes nearest Γ also stand for the longer waves that the mesh misses, so their shares, and those of the lowest frequencies, depend on the mesh. The four-phonon rates are sampled at random, so the lifetime and share of a mode that is scattered mostly that way can be far off.", "Tunnelling between branches is in the conductivity, and is left out of the shares of the heat and of the medians.", "The 4f levels of Er, which scatter phonons and hold heat in a real crystal, are left out.", "Wavevectors q are in the reciprocal axes of the conventional cell.", "Our tests of these vibrations against measurement had no crystal with a partly filled 4f shell in the core.", "The values leave out spin–orbit coupling.", "The remaining notes are on the crystal's structure and ground state.", "Er is calculated as trivalent, with its 4f electrons held in the core, so their moment and levels are left out. Its PAW file is pslibrary's, regenerated with an added f projector that was set by agreement with VASP.", "The gap in r²SCAN is usually too narrow, but the 4f levels that are left out, above all Pr's and Tb's, can really lie inside a wide gap, and make the real one narrower still.", "The ground state's values with spin–orbit coupling are our DFT code's without it, plus the changes that VASP finds in r²SCAN, since our DFT code can't add it with our PAW files that hold 4f electrons in the core."], "caution": "Some of these results are doubtful; see the notes after them.", "values": {"conductivity_W_per_m_K": 3.0, "isotopically_pure_conductivity_W_per_m_K": 3.0, "conductivity_in_100_nm_grains_W_per_m_K": 2.1, "frequency_below_which_heat_is_carried_in_100_nm_grains_cm-1": {"50%": 67, "90%": 309}, "percent_of_heat_by_the_lowest_three_branches_in_100_nm_grains": 52, "lattice_thermal_diffusivity_mm2_per_s": 1.2, "isochoric_heat_capacity_MJ_per_m3_K": 2.57, "heat_carriers": {"median_free_path_nm": 52, "median_speed_km_per_s": 3.3, "median_lifetime_ps": 11, "percent_of_heat_capacity_that_carries_half_the_heat": 0.24}, "frequency_below_which_heat_is_carried_cm-1": {"50%": 48, "90%": 239}, "percent_of_heat_by_frequency_cm-1": {"0 to 50": 55, "50 to 100": 21, "100 to 150": 7, "150 to 200": 4, "200 to 250": 4, "250 to 300": 3, "300 to 350": 1, "350 to 400": 1, "over 400": 5}, "percent_of_heat_by_branch": {"1": 26, "2": 24, "3": 19, "4": 1, "5": 1, "6": 6, "7 to 66": 24}, "modes_that_carry_the_most_heat": [{"branch": 1, "at": "q = (1/7, 1/7, 1/7)", "equivalent_wavevectors": 8, "frequency_cm-1": 29, "speed_km_per_s": 3.4, "lifetime_ps": 52, "percent_of_heat": 15.2}, {"branch": 2, "at": "q = (1/7, 1/7, 1/7)", "equivalent_wavevectors": 8, "frequency_cm-1": 29, "speed_km_per_s": 3.4, "lifetime_ps": 52, "percent_of_heat": 15.2}, {"branch": 3, "at": "q = (1/7, 1/7, 1/7)", "equivalent_wavevectors": 8, "frequency_cm-1": 49, "speed_km_per_s": 5.9, "lifetime_ps": 12, "percent_of_heat": 10.5}, {"branch": 3, "at": "q = (2/7, 0, 0)", "equivalent_wavevectors": 6, "frequency_cm-1": 58, "speed_km_per_s": 5.8, "lifetime_ps": 10, "percent_of_heat": 6.3}, {"branch": 2, "at": "q = (2/7, 0, 0)", "equivalent_wavevectors": 6, "frequency_cm-1": 31, "speed_km_per_s": 3.2, "lifetime_ps": 20, "percent_of_heat": 3.7}, {"branch": 1, "at": "q = (2/7, 0, 0)", "equivalent_wavevectors": 6, "frequency_cm-1": 31, "speed_km_per_s": 3.2, "lifetime_ps": 20, "percent_of_heat": 3.7}, {"branch": 6, "at": "q = (3/7, 1/7, 1/7)", "equivalent_wavevectors": 24, "frequency_cm-1": 88, "speed_km_per_s": 4.4, "lifetime_ps": 3.2, "percent_of_heat": 3.3}, {"branch": 1, "at": "q = (2/7, 2/7, 0)", "equivalent_wavevectors": 12, "frequency_cm-1": 44, "speed_km_per_s": 3.1, "lifetime_ps": 11, "percent_of_heat": 3.1}], "heat_capacity_weighted_anharmonic_linewidth_percent_of_frequency": 4.6, "cubic_forces_at_classical_thermal_displacements_percent_of_harmonic": 13, "four_phonon_percent_of_heat_carrying_phonons_scattering": 16, "tunnelling_percent_of_conductivity": 18}, "structure": {"origin_choice": 2, "cell": {"a": 10.328}, "sites": [["Er", "16c", 0, 0, 0], ["Sn", "16d", 0.5, 0.5, 0.5], ["O", "8a", 0.125, 0.125, 0.125], ["O", "48f", 0.4105, 0.125, 0.125]], "relaxed_in": "r²SCAN", "starting_structure": "a calculated one from the Materials Project"}, "ground_state": {"method": "r²SCAN", "program": "our DFT code", "energy_above_hull_meV_per_atom": 0, "magnetic_order_without_4f_moments": "none"}, "notes_on_the_results": {"notes": ["The conductivity would be 23% higher without four-phonon scattering, and unchanged in the relaxation-time approximation.", "Our own correction for the longest sound waves, which phono3py's mesh samples poorly, gives 19% of the conductivity.", "The grains' walls are taken to scatter every phonon. The conductivity in grains includes 0.55 W/(m K) of tunnelling, which was calculated again with the walls' scattering added to the modes' widths.", "Tunnelling isn't calculated again for the mean values without four-phonon scattering and with one isotope of each element, but is held at 0.55 W/(m K).", "By the fitted force constants, the lowest optical mode at Γ is 59 cm⁻¹, with 99% of its kinetic energy on Er; and the lowest mode of the waves that double the cell, at L, is 60 cm⁻¹, moving the atoms mostly across the wavevector, with 100% of its kinetic energy on Er. A mode can be low because its atoms are heavy, so these shares needn't show which atom is held most loosely.", "At 300 K its phonons are strongly damped. Heat then also shifts their frequencies, which is left out, and can change the value by a third or more.", "A separate calculation of its harmonic spectrum, by frozen waves, found no imaginary mode at its own wavevectors."]}, "run_times": {"this_property": ["Drawing of randomly displaced supercells: 2 s on 4 vCPUs (AMD EPYC).", "Our DFT code, r²SCAN single point, 24 runs: from 10 s (88 atoms, 4 k-points) to 29 s (110 atoms, 2×2×2 k-mesh) on 16 vCPUs (AMD EPYC), summing to 6.1 min.", "Our DFT code, r²SCAN single point, 12 runs: from 20 s to 26 s (both of those: 88 atoms, 2 k-points) on 4 vCPUs (AMD EPYC), summing to 4.6 min.", "Our DFT code, r²SCAN DFPT permittivity and Born charges with their ground state (22 atoms, 4×4×4 k-mesh, 4×4×4 k-mesh for the field's response in a reduced basis): 2.1 min on 16 vCPUs (AMD EPYC).", "phono3py and FourPhonon, phonon Boltzmann transport with three-phonon scattering and randomly sampled four-phonon processes, after a fit of force constants to given forces (22 atoms, 343 three-phonon q-points): 70 s on 16 vCPUs (AMD EPYC).", "Together these used 2.8 vCPU-hours."]}}